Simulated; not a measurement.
{"formula": "AgBiMo4O14", "space_group": "I4", "property": "electric field gradients and quadrupole couplings", "method": {"name": "r²SCAN", "program": "dft", "known_error": "In our tests on 74 crystals, 83 quadrupole couplings of various elements lay typically 10% from the measured ones, and within 25% four times in five, though small ones can be far off."}, "notes": ["The gradients are for atoms at rest. Vzz is the tensor's principal value of largest size. A coupling is the size of eQVzz/h, for the isotope's tabulated quadrupole moment Q (Stone, IAEA, INDC(NDS)-0833, 2021, and for Bi arXiv:2503.19488). A site's number counts its element's sites in the structure's order. The gradients are calculated with harder PAW data than usual, which can change the gradients at elements other than Bi by about a tenth.", "Spin–orbit coupling is left out, which can move the gradients at and beside Bi. In our tests it moved some heavy elements' by next to nothing, and Bi's in Bi₂Se₃ by over half.", "The remaining notes are on the crystal's structure and ground state.", "r²SCAN puts Cu's and Ag's filled d levels too high, so such a compound's gap is typically 0.8 to 1.5 eV too narrow, and can close.", "With spin–orbit coupling a gap in r²SCAN is usually too narrow, so it needn't be nearer the real one than the gap without."], "caution": "Some of these results are doubtful; see the notes after them.", "values": {"sites": {"Ag": {"Vzz_1e21_V_per_m2": 7.27, "asymmetry": 0.0}, "Bi": {"Vzz_1e21_V_per_m2": 5.33, "asymmetry": 0.0, "Vzz_axis": "along c", "isotope": "209Bi", "quadrupole_coupling_size_MHz": 54.4, "highest_NQR_line_MHz": 9.06}, "Mo": {"Vzz_1e21_V_per_m2": -2.52, "asymmetry": 0.34, "isotope": "95Mo", "quadrupole_coupling_size_MHz": 1.34, "highest_NQR_line_MHz": 0.394}, "O1": {"Vzz_1e21_V_per_m2": 5.86, "asymmetry": 0.02, "isotope": "17O", "quadrupole_coupling_size_MHz": 3.63, "highest_NQR_line_MHz": 1.09}, "O2": {"Vzz_1e21_V_per_m2": -2.63, "asymmetry": 0.49, "isotope": "17O", "quadrupole_coupling_size_MHz": 1.63, "highest_NQR_line_MHz": 0.468}, "O3": {"Vzz_1e21_V_per_m2": -3.56, "asymmetry": 0.99, "isotope": "17O", "quadrupole_coupling_size_MHz": 2.2, "highest_NQR_line_MHz": 0.583}, "O4": {"Vzz_1e21_V_per_m2": 3.64, "asymmetry": 0.53, "isotope": "17O", "quadrupole_coupling_size_MHz": 2.25, "highest_NQR_line_MHz": 0.644}}}, "structure": {"cell": {"a": 8.939, "c": 8.26}, "sites": [["Ag", "2a", 0, 0, 0.0025], ["Bi", "2a", 0, 0, 0.4089], ["Mo", "8c", 0.1226, 0.3333, 0.7178], ["O", "4b", 0, 0.5, 0.1828], ["O", "8c", 0.0656, 0.2449, 0.8917], ["O", "8c", 0.1039, 0.2095, 0.5556], ["O", "8c", 0.1097, 0.8091, 0.2365]], "relaxed_in": "r²SCAN", "starting_structure": "a calculated one from the Open Quantum Materials Database"}, "ground_state": {"method": "r²SCAN", "program": "dft", "energy_above_hull_meV_per_atom": 45, "magnetic_order": "none"}, "notes_on_the_results": {"notes": ["By Löwdin's projections, Bi's p orbital along the axis of Vzz holds 0.45 electrons, and the two across it 0.47 each on average. These counts move charge from anions to cations, so they compare only between sites with like neighbours, and to about 0.03 electron. In our tests an imbalance of under 0.2 electron followed the gradient poorly.", "Where the asymmetry is near 1, Vzz's sign and axis say little."]}, "run_times": {"this_property": ["r²SCAN single point with electric field gradients (20 atoms, 108 k-points, 800 eV cutoff): 64 s on 4 vCPUs (AMD EPYC).", "r²SCAN single point (20 atoms, 108 k-points): 34 s on 4 vCPUs (AMD EPYC).", "Together these used 6.5 vCPU-minutes."]}}